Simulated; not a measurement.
{"formula": "ZnP2", "space_group": "P2_1/c", "property": "core-level shift in X-ray photoemission", "of": {"line": "P 2p", "reference": "CoP, in space group 62"}, "method": {"name": "r²SCAN without spin–orbit coupling, with a core electron taken out of one atom in a supercell of 48 atoms, and the valence electrons relaxed (ΔSCF). Our own script subtracts the reference crystal's result", "program": "VASP 6.6.1, with our DFT code and pydefect 0.10.1 for a charged supercell's images", "known_error": "In our tests on 31 lines of mostly covalent crystals with a gap and no oxygen or halogen, it missed the measured shifts by 0.3 eV on average, usually too high, and by about 0.9 in diamond, AlN and ZnS, while in ionic oxides most shifts were about 1 eV too high."}, "notes": ["The hole leaves the supercell charged. The screening part includes a correction of +0.23 eV for its periodic images, with the electrons' permittivity of 8.5 to 9.9 that our DFT code gives in r²SCAN.", "Counted from the valence band's top, as the known error's measurements of such crystals are too, a shift tells as much of that top as of the atom's charge. Counted from the Fermi level, as most spectra are, the line would lie higher by up to that top's real distance from the conduction band. The top is r²SCAN's, whose error differs between kinds of state, so a small shift between two crystals with unlike tops may be the functional's.", "The sites of P are numbered as the structure lists them, and a value without a site is the mean over its atoms.", "A positive shift is a higher binding energy than the reference's. The initial-state part is from the level's depth in the ground state, and the screening part is positive where the hole is screened less well than in the reference. Satellites, vibrations and surfaces are left out.", "The level's depth is from the crystal's own cell, and the screening part from two runs of the supercell with the same settings, with the hole and without. There the hole's atom is a species of its own, and the others may have softer PAW files.", "The reference was calculated at its measured structure."], "structure": {"cell": {"a": 8.811, "b": 7.264, "c": 7.533, "beta": 102.34}, "sites": [["Zn", "4e", 0.082, 0.2471, 0.3945], ["Zn", "4e", 0.3923, 0.5962, 0.2243], ["P", "4e", 0.0766, 0.744, 0.8948], ["P", "4e", 0.2351, 0.5191, 0.44], ["P", "4e", 0.242, 0.5157, 0.9282], ["P", "4e", 0.3756, 0.573, 0.7165]], "relaxed_in": "r²SCAN", "starting_structure": "a calculated one from the Materials Project"}, "values": {"binding_energy_from_the_valence_band_top_eV": 129.06, "binding_energy_shift_eV": -0.44, "initial_state_part_eV": -1.03, "screening_part_eV": 0.59, "binding_energy_from_the_valence_band_top_by_site_eV": {"P1": 128.93, "P2": 129.12, "P3": 129.08, "P4": 129.12}, "binding_energy_shift_by_site_eV": {"P1": -0.57, "P2": -0.38, "P3": -0.42, "P4": -0.38}, "initial_state_part_by_site_eV": {"P1": -1.22, "P2": -0.95, "P3": -1.0, "P4": -0.93}, "screening_part_by_site_eV": {"P1": 0.64, "P2": 0.57, "P3": 0.59, "P4": 0.55}, "counted_from": "the valence band's top", "reference_counted_from": "the Fermi level"}, "ground_state": {"method": "r²SCAN", "program": "our DFT code", "energy_above_hull_meV_per_atom": 0, "magnetic_order": "none"}, "notes_on_the_results": {"notes": ["The remaining notes are on the crystal's structure and ground state.", "At its size, the gap in r²SCAN is typically 20 to 40% too narrow, by our tests, and can be under half the real one."]}, "run_times": {"this_property": ["Our DFT code, r²SCAN DFPT permittivity and Born charges with their ground state (24 atoms, 72 k-points, 294-point k-mesh for the density and further k-points of its own for the field's response): 5.2 min on 16 vCPUs (AMD EPYC).", "pydefect, image-charge correction: 2 s on 4 vCPUs (AMD EPYC).", "Its runs, timed or not, include those on its reference."]}}